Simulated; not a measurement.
{"formula": "Sc4SeS5", "space_group": "C2/m", "property": "point defect", "of": {"defect": "interstitial Sc"}, "method": {"name": "HSE06 supercell at one k-point, with the atoms held where r²SCAN left them after a search in PBEsol, and corrected for its size", "program": "VASP 6.6.1, with our DFT code for the band gap and the permittivities, and pydefect 0.10.1 for the correction"}, "notes": ["Only its likeliest places were calculated, so a lower one may have been missed. Only the nearest neighbours are listed, so longer bonds may be left out.", "A shallow level's depth isn't the hybrid's own, since the model takes its mass and permittivity from the study in r²SCAN."], "caution": "Some of these results are doubtful; see the notes after them.", "structure": {"cell": {"a": 16.132, "b": 3.732, "c": 7.65, "beta": 105.49}, "sites": [["Sc", "4i", 0.1809, 0, 0.1175], ["Sc", "4i", 0.495, 0, 0.7297], ["Se", "2a", 0, 0, 0], ["S", "2c", 0, 0, 0.5], ["S", "4i", 0.3386, 0, 0.1343], ["S", "4i", 0.3379, 0, 0.674]], "relaxed_in": "r²SCAN", "starting_structure": "a calculated one from the Alexandria database"}, "values": {"host_band_gap_eV": 0.99, "stable_charges": [3, 2, 1, 0], "further_charges_may_be_stable": true, "transition_levels": [{"charges": "+3/+2", "above_valence_band_eV": 0.83, "below_conduction_band_eV": 0.16, "kind": "shallow donor"}, {"charges": "+2/+1", "above_valence_band_eV": 0.92, "below_conduction_band_eV": 0.07, "kind": "shallow donor"}, {"charges": "+1/0", "above_valence_band_eV": 0.97, "below_conduction_band_eV": 0.02, "kind": "shallow donor"}]}, "ground_state": {"method": "r²SCAN", "program": "our DFT code", "energy_above_hull_meV_per_atom": 95, "magnetic_order": "none"}, "notes_on_the_results": {"notes": ["Charges from +3 to +1 were calculated, in a supercell of 50 atoms whose images lie 9.8 Å apart. There, at one mean-value k-point, away from Γ, VASP relaxed six defect structures with PBEsol, and then, with r²SCAN, the best at each charge that the defect held. A relaxation stops, often at its first step in the second functional, once it is predicted to gain under 4 meV more in the first or 8 meV in the second, and that gain is counted. One that runs out of steps may have up to 50 meV left. The size correction (after Kumagai and Oba) uses a static permittivity of 14 to 21 by axis, from our DFT code's perturbation theory with r²SCAN. That functional gives this crystal a direct gap of only 0.44 eV, so the permittivity is a rough one, from a coarse k-mesh that avoids the points of high symmetry.", "VASP then ran HSE06 on two of the defect's structures and on the perfect cell, with the atoms held. Those are the states that were stable in r²SCAN or might become so, with any other spin that lay lowest in PBEsol but that neither of the two could hold, and the hybrid hasn't tested any other charge. The valence-band top is the perfect cell's highest level, moved by r²SCAN's step from its k-point to the true top, and the gap of 1.0 eV is HSE06's by our DFT code.", "As the Fermi level rises through the gap, the defect's charge goes from +3 to +2, then +1, then 0. (+3/+2) is shallow: no deeper state of its electron was found, and a hydrogen-like model with a calculated band mass of 0.44 free-electron masses binds it by roughly 0.16 eV. (+2/+1) is shallow: no deeper state of its electron was found, and a hydrogen-like model with a calculated band mass of 0.44 free-electron masses binds it by roughly 0.071 eV. (+1/0) is shallow: no supercell had that charge, and a hydrogen-like model with a calculated band mass of 0.44 free-electron masses binds it by roughly 0.018 eV. No negative state was found to be stable in the gap.", "Counting from the valence-band top, the study from r²SCAN's energies, in the same gap, has (+3/+2) shallow, about 0.16 eV from the conduction-band bottom by a hydrogen-like model; (+2/+1) shallow, about 0.071 eV from the conduction-band bottom by a hydrogen-like model; (+1/0) shallow, about 0.018 eV from the conduction-band bottom by a hydrogen-like model.", "At a charge of +3, it has 6 S at 2.51 to 2.75 Å.", "Where Sc has a partly filled d or f shell, its levels are less sure, since its structures and spins come from semilocal functionals, and a hybrid too can misplace such a shell. No run was made at a charge of 0, so a deeper state there isn't ruled out. No run was made at a negative charge, since the search stops where PBEsol shows no level of the defect's own for more electrons, so such a state isn't ruled out.", "The remaining notes are on the crystal's structure and ground state.", "In r²SCAN, a gap as narrow as this crystal's is often half the real one, or less."], "on_the_method": {"known_error": "This sort of defect wasn't checked systematically, but donors' levels deeper than 0.1 eV were 0.3 eV from measured ones on average, and anion vacancies' 0.5 eV."}}, "run_times": {"this_property": ["Our DFT code, r²SCAN single point (10 atoms, 36 k-points): 7 s on 4 vCPUs (AMD EPYC).", "Our DFT code, HSE06 single point with band energies (10 atoms, 80 k-points, bands at 2 k-points): 2.3 min on 16 vCPUs (AMD EPYC).", "Our DFT code, r²SCAN single point with band energies (10 atoms, 96 k-points, bands at 4 k-points): 12 s on 4 vCPUs (AMD EPYC).", "Our DFT code, r²SCAN DFPT permittivity and Born charges with their ground state (10 atoms, 36 k-points): 82 s on 16 vCPUs (AMD EPYC).", "Our DFT code, r²SCAN DFPT Γ-point phonons with their ground state (10 atoms, 36 k-points): 5.0 min on 16 vCPUs (AMD EPYC).", "pydefect, finite-size charge corrections, 9 runs: 2 to 3 s each on 4 vCPUs (AMD EPYC), summing to 20 s.", "Its runs, timed or not, include those on the perfect crystal, and the semilocal search for the defect's structures."]}}